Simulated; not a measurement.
{"material": "amorphous Al₀.₆Sr₀.₄O₁.₃ on Ge", "family": "amorphous insulators on silicon, germanium and other cubic channels", "design": {"channel": "Ge", "host": "Al", "guest": "Sr", "share": 0.4, "nitrogen": 0}, "what": "one cell of amorphous Al₀.₆Sr₀.₄O₁.₃", "formula": "Al30Sr20O65", "method": "Quenched from the melt with the learned potential PET-MAD, which also gave the vibrations, and relaxed with its cell in r²SCAN (our DFT code). The gap with vibrations is from one snapshot, so its difference from the gap at rest is noisy. A gap is at Γ. It passes over one filled level for every 20 anions, and up to as many empty ones that are spread over fewer than ten atoms. Our DFT code is version 0.2.0, and VASP is version 6.6.1, in our patched build r10. PET-MAD gives forces in two ways, as the gradient of its energy and by a quicker direct prediction, which needn't agree with it. This cell was quenched with the gradient, and the glasses in the method's own check against measurements with the direct forces. The optical permittivity is from r²SCAN in VASP.", "check_against_measurements": {"summary": "This method failed its check, against internal photoemission from one group on 12 channels and photoemission from seven groups on silicon. Between channels, a change in the insulator's conduction edge over the channel's valence edge was 0.68 eV off (root mean square), where 0.5 was allowed and predicting no change gives 0.70. A change of insulator was 0.69 eV off for electrons, against 0.64, and 0.87 for holes, against 0.92. Without silica, both were about twice as far off as predicting no change. Against internal photoemission, the conduction edges of insulators other than silica lay 0.5 eV too low on silicon, on average, and 0.5 eV too high on germanium. Barriers for holes were 0.7 eV too high on average, and Al₂O₃'s and HfO₂'s on silicon 0.9 to 2.3 eV too high. Nine of the alloy channels weren't compared, SiGe among them. The channel's gap, which the barrier for electrons subtracts, is unchecked, as are the density, the permittivity and the bonds.", "properties": {}}, "caveats": ["By our own rule, a cell is partly crystallised if its cations' strongest Bragg peak is over half a perfect crystal's. Glassy ones have 0.15 to 0.4 of it, and some lie between.", "The hybrid's gaps of these glasses can miss those of real films by about 2 eV either way. Silica's is 9.9 eV against a measured 8.9 (Afanas'ev and Stesmans, 2000)."], "quench_ps": 13.8, "partly_crystallised": false, "density_g_cm3": 3.563, "optical_permittivity_zz": 2.79, "gap_ev": {"r2scan": 3.804, "hse06": 4.795, "dielectric_dependent_pbe0": 6.527, "dielectric_dependent_pbe0_with_vibrations": 6.216}, "cations": {"Al": {"anions_around": 4.1, "median_bond_angstrom": 1.769}, "Sr": {"anions_around": 6.3, "median_bond_angstrom": 2.565}}, "largest_force_left_ev_angstrom": 0.058, "structure_from_learned_potential": {"lattice_angstrom": [[11.883, 0.0, 0.0], [0.0, 11.883, 0.0], [0.0, 0.0, 11.883]], "sites_fractional": [["O", 0.2007, 0.6289, 0.3548], ["O", 0.0452, 0.7728, 0.4502], ["O", 0.1049, 0.703, 0.8212], ["O", 0.1731, 0.4751, 0.794], ["Al", 0.8226, 0.2684, 0.4652], ["O", 0.9808, 0.661, 0.1577], ["O", 0.733, 0.6675, 0.0924], ["Al", 0.7168, 0.9669, 0.4094], ["Sr", 0.1112, 0.5596, 0.0058], ["Al", 0.9685, 0.0277, 0.2881], ["O", 0.0901, 0.2356, 0.7864], ["Al", 0.8595, 0.0069, 0.8858], ["Al", 0.987, 0.2695, 0.2191], ["Sr", 0.7023, 0.859, 0.7025], ["Al", 0.5184, 0.6756, 0.5491], ["O", 0.4173, 0.1925, 0.4872], ["Al", 0.8967, 0.5404, 0.5584], ["Sr", 0.5205, 0.8677, 0.2295], ["Al", 0.0649, 0.8978, 0.5184], ["Al", 0.0972, 0.5883, 0.7282], ["O", 0.2986, 0.2943, 0.9424], ["O", 0.9956, 0.9646, 0.6292], ["O", 0.498, 0.3588, 0.2399], ["O", 0.0524, 0.9979, 0.4046], ["Al", 0.3041, 0.2588, 0.5574], ["Al", 0.9928, 0.7801, 0.8865], ["O", 0.5287, 0.2955, 0.6512], ["O", 0.8854, 0.8686, 0.8442], ["O", 0.7913, 0.6132, 0.3179], ["O", 0.8769, 0.3075, 0.8887], ["O", 0.5033, 0.5883, 0.0583], ["Al", 0.551, 0.1834, 0.5564], ["O", 0.8413, 0.4045, 0.5283], ["Sr", 0.6417, 0.4376, 0.5536], ["Sr", 0.8326, 0.5158, 0.8349], ["O", 0.5779, 0.8198, 0.0337], ["Sr", 0.1523, 0.7908, 0.2217], ["Al", 0.1997, 0.1175, 0.2074], ["O", 0.3477, 0.8247, 0.3199], ["O", 0.823, 0.0167, 0.3071], ["O", 0.6751, 0.234, 0.4823], ["O", 0.6841, 0.4315, 0.7511], ["O", 0.2684, 0.073, 0.3282], ["O", 0.7699, 0.9813, 0.5451], ["Al", 0.1137, 0.6449, 0.4747], ["Sr", 0.7211, 0.1379, 0.1574], ["O", 0.2091, 0.9443, 0.5405], ["Sr", 0.3622, 0.1063, 0.992], ["O", 0.0564, 0.1422, 0.2437], ["O", 0.7544, 0.0096, 0.9932], ["Sr", 0.3292, 0.5167, 0.6429], ["Sr", 0.6067, 0.5306, 0.2469], ["Al", 0.6121, 0.9574, 0.988], ["Sr", 0.8377, 0.8015, 0.2216], ["O", 0.1694, 0.6328, 0.6103], ["Sr", 0.6967, 0.2339, 0.8079], ["O", 0.1934, 0.0277, 0.0895], ["O", 0.9068, 0.1832, 0.5521], ["O", 0.2819, 0.2303, 0.1599], ["O", 0.8895, 0.2912, 0.3305], ["Al", 0.3644, 0.5967, 0.114], ["Al", 0.2126, 0.3352, 0.0749], ["O", 0.2861, 0.4674, 0.095], ["Al", 0.4414, 0.2997, 0.7705], ["O", 0.6829, 0.3001, 0.0239], ["O", 0.7957, 0.6467, 0.5594], ["O", 0.8241, 0.0748, 0.759], ["O", 0.0984, 0.3348, 0.9741], ["O", 0.8646, 0.4724, 0.0622], ["O", 0.6388, 0.6277, 0.8698], ["O", 0.5285, 0.0607, 0.6378], ["Sr", 0.0489, 0.3328, 0.5904], ["O", 0.2693, 0.6969, 0.0635], ["Al", 0.199, 0.3314, 0.8352], ["Al", 0.8688, 0.6179, 0.0686], ["Al", 0.3397, 0.6852, 0.3635], ["Sr", 0.4879, 0.3717, 0.0322], ["O", 0.0148, 0.5356, 0.4698], ["O", 0.4636, 0.4333, 0.8315], ["Al", 0.8238, 0.3369, 0.0262], ["Sr", 0.4603, 0.1713, 0.2922], ["O", 0.4038, 0.6028, 0.2577], ["Al", 0.6122, 0.6788, 0.0049], ["O", 0.3809, 0.6655, 0.5012], ["Al", 0.4792, 0.043, 0.7755], ["O", 0.2618, 0.3865, 0.5037], ["O", 0.5771, 0.96, 0.8459], ["O", 0.4889, 0.1799, 0.8446], ["Al", 0.73, 0.6826, 0.4309], ["Sr", 0.2942, 0.4233, 0.3079], ["O", 0.5236, 0.578, 0.6599], ["Al", 0.0032, 0.2343, 0.9109], ["O", 0.5834, 0.0167, 0.363], ["O", 0.3032, 0.2883, 0.7115], ["Sr", 0.4212, 0.9305, 0.5027], ["O", 0.9872, 0.0804, 0.9451], ["O", 0.5559, 0.8097, 0.5824], ["Sr", 0.2718, 0.8087, 0.8966], ["O", 0.5376, 0.0398, 0.0925], ["Al", 0.5746, 0.523, 0.7868], ["O", 0.7095, 0.8206, 0.3747], ["O", 0.993, 0.9388, 0.1702], ["O", 0.3409, 0.9942, 0.8115], ["Al", 0.0587, 0.9857, 0.0437], ["Al", 0.8755, 0.054, 0.6178], ["Al", 0.1846, 0.0592, 0.447], ["O", 0.0868, 0.8656, 0.9653], ["O", 0.9269, 0.6602, 0.9409], ["O", 0.598, 0.6133, 0.4393], ["Sr", 0.9499, 0.5037, 0.2875], ["O", 0.0985, 0.3667, 0.1969], ["O", 0.9671, 0.5304, 0.6902], ["O", 0.1839, 0.1714, 0.542], ["O", 0.8998, 0.239, 0.1052], ["Sr", 0.1604, 0.0546, 0.7189]]}, "structure_after_r2scan": {"lattice_angstrom": [[11.73, -0.221, 0.019], [-0.221, 11.936, 0.053], [0.019, 0.053, 11.992]], "sites_fractional": [["O", 0.1976, 0.6325, 0.3551], ["O", 0.0484, 0.7754, 0.4565], ["O", 0.1076, 0.7059, 0.824], ["O", 0.1708, 0.4791, 0.798], ["Al", 0.8246, 0.2723, 0.4753], ["O", 0.9833, 0.6574, 0.1533], ["O", 0.7345, 0.6734, 0.094], ["Al", 0.7208, 0.9619, 0.4074], ["Sr", 0.1139, 0.5616, 0.0048], ["Al", 0.9743, 0.0257, 0.2891], ["O", 0.0792, 0.2386, 0.7882], ["Al", 0.8615, 0.0004, 0.8858], ["Al", 0.9861, 0.2706, 0.2278], ["Sr", 0.704, 0.8609, 0.7012], ["Al", 0.5213, 0.6779, 0.5479], ["O", 0.4146, 0.1782, 0.4722], ["Al", 0.8988, 0.5408, 0.5647], ["Sr", 0.5224, 0.8605, 0.2194], ["Al", 0.0679, 0.9026, 0.5198], ["Al", 0.0989, 0.5921, 0.732], ["O", 0.2947, 0.2965, 0.9421], ["O", 0.9978, 0.9679, 0.6291], ["O", 0.4957, 0.3626, 0.24], ["O", 0.0551, 0.003, 0.4075], ["Al", 0.3231, 0.2654, 0.5569], ["Al", 0.992, 0.7751, 0.8894], ["O", 0.48, 0.3047, 0.6247], ["O", 0.8851, 0.8627, 0.8487], ["O", 0.7979, 0.611, 0.3215], ["O", 0.8693, 0.2992, 0.9021], ["O", 0.5066, 0.5858, 0.0596], ["Al", 0.5423, 0.1885, 0.5504], ["O", 0.8389, 0.4058, 0.5392], ["Sr", 0.6385, 0.4404, 0.5535], ["Sr", 0.8293, 0.4993, 0.8375], ["O", 0.5733, 0.8138, 0.0171], ["Sr", 0.16, 0.7928, 0.2173], ["Al", 0.2, 0.1197, 0.2032], ["O", 0.3523, 0.8247, 0.3187], ["O", 0.8277, 0.0121, 0.3056], ["O", 0.6724, 0.2405, 0.49], ["O", 0.6692, 0.4143, 0.7528], ["O", 0.2686, 0.0716, 0.3201], ["O", 0.7706, 0.9832, 0.5428], ["Al", 0.117, 0.6498, 0.4793], ["Sr", 0.7184, 0.1185, 0.1576], ["O", 0.2148, 0.9523, 0.5393], ["Sr", 0.3631, 0.1113, 0.9882], ["O", 0.0569, 0.1442, 0.2404], ["O", 0.7526, 0.0053, 0.9889], ["Sr", 0.33, 0.5176, 0.6429], ["Sr", 0.6086, 0.5345, 0.247], ["Al", 0.6077, 0.9532, 0.9793], ["Sr", 0.846, 0.7951, 0.2262], ["O", 0.173, 0.6356, 0.6137], ["Sr", 0.6961, 0.216, 0.8202], ["O", 0.1955, 0.0315, 0.0863], ["O", 0.9075, 0.1877, 0.5604], ["O", 0.2834, 0.235, 0.1568], ["O", 0.9028, 0.2971, 0.3472], ["Al", 0.3671, 0.5993, 0.1132], ["Al", 0.21, 0.3371, 0.0749], ["O", 0.287, 0.4702, 0.0925], ["Al", 0.4292, 0.3058, 0.7672], ["O", 0.6715, 0.2835, 0.0282], ["O", 0.7971, 0.6434, 0.561], ["O", 0.8266, 0.0667, 0.7597], ["O", 0.0935, 0.3341, 0.9766], ["O", 0.8459, 0.4694, 0.0664], ["O", 0.645, 0.6159, 0.8723], ["O", 0.5258, 0.0694, 0.6353], ["Sr", 0.0609, 0.335, 0.5853], ["O", 0.2752, 0.7004, 0.0643], ["Al", 0.1927, 0.3344, 0.837], ["Al", 0.8663, 0.6138, 0.0682], ["Al", 0.3409, 0.685, 0.3625], ["Sr", 0.485, 0.3768, 0.031], ["O", 0.0175, 0.5366, 0.4764], ["O", 0.4521, 0.4382, 0.827], ["Al", 0.8133, 0.3298, 0.0372], ["Sr", 0.4632, 0.1696, 0.2834], ["O", 0.4058, 0.6076, 0.2561], ["Al", 0.6162, 0.6759, 0.0014], ["O", 0.3826, 0.6654, 0.4987], ["Al", 0.4748, 0.0484, 0.7704], ["O", 0.2764, 0.39, 0.5004], ["O", 0.5767, 0.972, 0.8391], ["O", 0.4846, 0.1876, 0.8321], ["Al", 0.7359, 0.6792, 0.4326], ["Sr", 0.3002, 0.4205, 0.3051], ["O", 0.5292, 0.5832, 0.6611], ["Al", 0.9984, 0.2318, 0.9132], ["O", 0.5911, 0.0109, 0.3501], ["O", 0.287, 0.2909, 0.7153], ["Sr", 0.4245, 0.9311, 0.4946], ["O", 0.9859, 0.0782, 0.951], ["O", 0.5559, 0.8132, 0.5815], ["Sr", 0.2743, 0.8143, 0.8973], ["O", 0.5319, 0.0285, 0.0842], ["Al", 0.5733, 0.5194, 0.7852], ["O", 0.7159, 0.8159, 0.3774], ["O", 0.0, 0.9357, 0.1751], ["O", 0.3366, 0.9985, 0.8119], ["Al", 0.0593, 0.9827, 0.045], ["Al", 0.8783, 0.0548, 0.6184], ["Al", 0.193, 0.0663, 0.4453], ["O", 0.085, 0.8614, 0.9718], ["O", 0.9255, 0.6499, 0.9387], ["O", 0.5988, 0.6126, 0.4407], ["Sr", 0.9613, 0.5074, 0.292], ["O", 0.1001, 0.3682, 0.1969], ["O", 0.9652, 0.5349, 0.6964], ["O", 0.1929, 0.1788, 0.5373], ["O", 0.8872, 0.2407, 0.1238], ["Sr", 0.1648, 0.0676, 0.714]]}, "run_times": ["r²SCAN and HSE06 on the channel's crystal in our DFT code (8 atoms): 44 s on 16 vCPUs (Intel Xeon).", "melt and quench of the insulator on the channel with PET-MAD, 10 runs (242 atoms): 986 to 2,566 s each on 16 vCPUs (AMD EPYC).", "r²SCAN relaxation of the stack in our DFT code, 10 runs (242 atoms): 253 to 791 s each on 16 vCPUs (AMD EPYC, Intel Xeon).", "melt, quench and vibrations of the glass with PET-MAD, on its energy's gradient, 6 runs (115 atoms): 4,241 to 4,320 s each on 4 vCPUs (AMD EPYC).", "r²SCAN relaxation of the glass in our DFT code, 6 runs (115 atoms): 135 to 462 s each on 16 vCPUs (AMD EPYC, Intel Xeon).", "levels of the glass in our DFT code, once with HSE06 and twice with dielectric-dependent PBE0, 6 runs (115 atoms): 207 to 743 s each on 16 vCPUs (AMD EPYC, Intel Xeon)."]}